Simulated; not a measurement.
{"formula": "CuP2", "space_group": "P2_1/c", "property": "relaxed structure and ground state", "method": {"name": "r²SCANh", "program": "dft", "in_general": "The crystal is relaxed with density functional theory in a plane-wave PAW code, using r²SCANh, a hybrid of r²SCAN with a tenth of exact exchange, with spin. DFT starts from a learned potential's guess (PET-MAD or PET-OMat) where that lies near the starting structure, and from the starting structure too where the guess goes far. A few collinear magnetic orders are tried wherever a moment survives, and the relaxation keeps the starting symmetry unless such an order lowers it. All this is at 0 K, for perfectly ordered crystals, without zero-point energy, spin–orbit coupling, a Hubbard U or long-range dispersion forces. Here r²SCAN relaxes each crystal first and searches its magnetic orders. r²SCANh then relaxes it again on a coarser k-mesh, and its energy is corrected to the usual mesh by the change that r²SCAN shows between the two. That leaves an error of about 2 meV per atom in an insulator, and up to 20 in a metal. Where both functionals give a crystal no moments and a gap of over 0.15 eV, and r²SCAN shows that the coarser mesh displaces its structure, that is corrected in the same way."}, "values": {"volume_Å3_per_atom": 15.99, "density_g_per_cm3": 4.34, "formation_energy_eV_per_atom": -0.189, "band_gap_eV": 1.53, "least_direct_gap_eV": 1.54, "magnetic_order": "none"}, "structure": {"cell": {"a": 5.77, "b": 4.791, "c": 7.513, "beta": 112.46}, "sites": [["Cu", "4e", 0.1463, 0.0404, 0.4199], ["P", "4e", 0.2468, 0.7202, 0.6999], ["P", "4e", 0.4078, 0.1146, 0.0815]], "relaxed_in": "r²SCANh", "starting_structure": "a measured one from the Crystallography Open Database", "before_relaxation": {"space_group": "P2_1/c", "cell": {"a": 5.802, "b": 4.807, "c": 7.525, "beta": 112.68}, "sites": [["Cu", "4e", 0.1435, 0.0395, 0.4158], ["P", "4e", 0.2493, 0.7212, 0.6989], ["P", "4e", 0.4066, 0.1147, 0.0805]]}}, "measured": ["Measured at an unlisted temperature: a = 5.802 Å, b = 4.807 Å, c = 7.525 Å and β = 112.68° (Acta Chemica Scandinavica 19, 229, 1965; COD 1541349). The relaxed volume is 0.9% smaller. In the measured cell, the relaxed fractional coordinates put every atom within 0.03 Å of its measured place."], "notes_on_the_results": {"notes": ["Relaxed CuP₂: space group P2_1/c, 12 atoms in the primitive cell, 15.99 Å³ per atom, 4.34 g/cm³", "Neighbours: Cu has 4 P at 2.25 to 2.49 Å and 1 Cu at 2.45 Å [CuP₄, with angles of 96 to 120°; 1 more P at 3.29 Å]. P1 has 2 P at 2.19 and 2.20 Å and 3 Cu (1 at 2.32, 1 at 2.39 and 1 at 2.49 Å). P2 has 3 P (1 at 2.19 and 2 at 2.20 Å) and 1 Cu at 2.25 Å.", "Formation energy: −0.189 eV per atom, from fcc Cu (space group Fm-3m) and black P (space group Cmce; measured enthalpies start from red P or else from white P, which lies higher).", "Magnetism: no moments.", "r²SCAN had relaxed the crystal to 15.98 Å³ per atom.", "Band gap (r²SCANh): 1.53 eV, indirect, from a point near k = (0.01, 0, −0.22) to a point near k = (0.07, 0, 0.19). At their nearest, the two edges' k-points lie 0.09 Å⁻¹ apart. The least direct gap is 1.54 eV, at a point near k = (0, 0, 0.19). On this structure r²SCAN's gap is 1.01 eV, and its least direct gap is 1.03 eV. Here k is in the reciprocal axes of the conventional cell."]}, "run_times": {"this_calculation": ["r²SCAN single point, 4 runs (12 atoms): from 4 s (30 k-points) to 15 s (200 k-points) on 4 vCPUs, summing to 43 s.", "r²SCAN relaxation (12 atoms, 48 k-points, 6 steps): 10 s on 4 vCPUs (Intel Xeon).", "r²SCANh relaxation (12 atoms, 30 k-points, 5 steps): 22 s on 16 vCPUs (AMD EPYC).", "r²SCAN single point with band energies (12 atoms, 48 k-points, bands at 122 k-points): 9 s on 16 vCPUs (Intel Xeon).", "r²SCAN single point with band energies, 3 runs (12 atoms, 48 k-points): from 7 s (bands at 11 k-points) to 9 s (bands at 43 k-points) on 4 vCPUs (AMD EPYC), summing to 24 s.", "r²SCANh single point with band energies (12 atoms, 80 k-points, bands at 9 k-points): 30 s on 16 vCPUs (AMD EPYC).", "Together these used 21 vCPU-minutes."]}}